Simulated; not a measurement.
{"formula": "SrLa2Co", "space_group": "R-3m", "property": "plasma frequency and Fermi velocity", "method": {"name": "r²SCAN", "program": "The DFT code and BoltzTraP2 26.3.1", "known_error": "In our tests on 28 metals, its plasma frequencies missed the measured ones by 13% in the median and were mostly too high, most of all in the magnets Fe and FeSn, at 1.7 and 2.6 times the measured."}, "notes": ["BoltzTraP2 interpolated the bands from 169 irreducible k-points. The sums over the Fermi surface are at 300 K, without spin–orbit coupling. The plasma frequency is Drude's, unscreened. All electrons are taken to have one mean free path λ, which isn't calculated. Correlations that make electrons heavier are left out.", "These are the figures of the magnetic order that is given, and can change much with that order.", "The remaining notes are on the crystal's structure and ground state.", "r²SCAN puts the magnetic metals Cr, Fe and Co too low in energy beside many of their compounds, so one that has been made can seem unstable, most of all where that element is among its competing phases."], "caution": "The crystal's structure or ground state is in some doubt; see the notes after the results.", "structure": {"cell": {"a": 4.111, "c": 30.48}, "sites": [["Sr", "3a", 0, 0, 0], ["La", "6c", 0, 0, 0.2139], ["Co", "3b", 0, 0, 0.5]], "relaxed_in": "r²SCAN", "starting_structure": "a calculated one from the Alexandria database"}, "values": {"plasma_frequency_eV": 2.8, "rms_fermi_velocity_1e5_m_per_s": 3.87, "resistivity_times_mean_free_path_1e-16_ohm_m2": 26.3, "spin_polarisation_of_current_percent": 19}, "ground_state": {"method": "r²SCAN", "program": "dft", "energy_above_hull_meV_per_atom": 97, "magnetic_order": "ferromagnetic", "kind_of_order_is_decided_in_this_method": false}, "notes_on_the_results": {"notes": ["The resistivity times λ is 26.8 × 10⁻¹⁶ Ω m² in the ab plane and 25.4 along c, with a harmonic mean of 26.3.", "The mean plasma frequency is 2.16 eV for the majority spin and 1.78 eV for the minority spin, which add in squares. In these sums the two spins have 0.51 and 0.24 states per eV and atom, with root-mean-square velocities of 3.63 and 4.33 × 10⁵ m/s. With one relaxation time, the current's spin polarisation is 19%, in favour of the majority spin.", "The remaining notes are on the crystal's structure and ground state.", "Another structure of this formula, one from Alexandria in space group R3m, lies 7 meV per atom below the crystal.", "The magnetic order is undecided, since the lowest states are too close to rank with confidence. DFT often gives a metal weak moments that the real one lacks, so this one's may not be real."]}, "run_times": {"this_property": ["r²SCAN single point with band energies, 3 runs (4 atoms, 2,000 k-points, spin-polarised): from 28 s (bands at 169 k-points) to 30 s (bands at 66 k-points) on 16 vCPUs, summing to 86 s.", "BoltzTraP2, band interpolation and Boltzmann transport, 2 runs (4 atoms, 10 bands): 4 s (66 irreducible k-points) and 4 s (169 irreducible k-points) on 4 vCPUs (Intel Xeon).", "Together these used 23 vCPU-minutes."]}}